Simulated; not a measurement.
{"formula": "BaAgAu2Ga2", "space_group": "P-3m1", "property": "Mössbauer parameters", "of": {"nucleus": "197Au"}, "method": {"name": "r²SCAN", "program": "dft", "known_error": "Those of linear gold(I) were 11 to 38% too small, and those of square-planar gold(III) up to 1.9 mm/s off, most of all where the measured one is near zero."}, "notes": ["Spin–orbit coupling is left out, which can move the gradients at and beside Au. In our tests it moved some heavy elements' by next to nothing, and Bi's in Bi₂Se₃ by over half.", "The line was fitted to shifts from −1.47 to +2.45 mm/s, so one outside that range may be further off."], "structure": {"cell": {"a": 4.501, "c": 7.723}, "sites": [["Ba", "1a", 0, 0, 0], ["Ag", "1b", 0, 0, 0.5], ["Au", "2d", "1/3", "2/3", 0.3168], ["Ga", "2d", "1/3", "2/3", 0.6789]], "relaxed_in": "r²SCAN", "starting_structure": "a calculated one from the Alexandria database"}, "values": {"sites": {"Au": {"isomer_shift_mm_per_s": null, "quadrupole_splitting_mm_per_s": 0.82, "Vzz_1e21_V_per_m2": 7.77, "asymmetry": 0, "Vzz_axis": "along c (towards a neighbouring Ga)"}}}, "ground_state": {"method": "r²SCAN", "program": "dft", "energy_above_hull_meV_per_atom": 29, "magnetic_order": "none"}, "notes_on_the_results": {"notes": ["The parameters are for atoms at rest. Velocities are for the γ ray of 77.3 keV. The splitting has the sign of eQVzz, for the ground level's tabulated quadrupole moment Q of +547 mb (Stone, IAEA, INDC(NDS)-0833, 2021).", "At Au the isomer shift comes out as +4.55 mm/s.", "At Au, a coarser mesh of k-points changes the quadrupole splitting by 0.12 mm/s.", "By Löwdin's projections in the DFT code, Au's d orbitals hold 9.61 electrons, and dxy + dx²−y² − (dxz + dyz)/2 − dz² is −0.04, with z along the axis of Vzz. These counts move charge from anions to cations, so they compare only between sites with like neighbours, and to about 0.03 electron. A positive imbalance makes Vzz more positive, but uneven p orbitals, which aren't counted, often outweigh it.", "The isomer shift is against a source in Pt, from the density at the nucleus by a straight line that is fitted to the measured shifts of 12 sites. It misses those by nearly a fifth of their range, so the shift isn't given as a value."]}, "run_times": {"this_property": ["r²SCAN single point with electric field gradients (6 atoms, 3,564 k-points): 52 s on 4 vCPUs (Intel Xeon).", "r²SCAN single point with electric field gradients on a coarser k-mesh as a check (6 atoms, 1,728 k-points): 16 s on 4 vCPUs (Intel Xeon).", "r²SCAN single point (6 atoms, 847 k-points): 19 s on 4 vCPUs (AMD EPYC).", "Together these used 5.8 vCPU-minutes."]}}